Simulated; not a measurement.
{"material": "amorphous SiO₂/largely crystalline HfO₂ with an oxide layer of 50% Ba and 50% La, at 3.6×10¹⁴ cations/cm²", "family": "thinner and thicker dipole layers between amorphous silica and largely crystalline hafnia", "design": {"dopant": "La", "codopant": "Ba", "share": 50, "cations": 4}, "added_cations_1e14_per_cm2": {"Ba": 1.81, "La": 1.81}, "method": "Learned potentials made this structure. NEP89 quenched the two films, and PET-MAD relaxed them, and then, with every mass set to 25 u, melted the middle of the stack at 5000 K, held it at 3200 K for 4.5 ps, cooled it to 1400 K in 9 ps and then to 100 K, and relaxed it. r²SCAN at 500 eV (PAW, Γ point, dipole correction) then relaxed it for up to 12 steps, towards 0.12 eV/Å. Atoms tagged 0 stayed where the potentials put them, and those tagged 2 moved as one body. The undoped stacks' and crystalline oxides' values were calculated beforehand in the DFT code, with the same PAW files. A threshold shift is the vacuum step of a blank, which is the same stack with a layer of HfO₂, less this stack's. The blank's layer has as many cations as this one. What HSE06 adds to the blank is taken from a blank with eight. No cell was tested for whether bonds still join the silica to the hafnia.", "check_against_measurements": "At this dose the method failed its check. With La, Al and Y, mean shifts from the blank were 0.165 V off, where predicting no shift gives 0.166, though the three came out in the measured order. From the stack with no layer, which wasn't the check's zero, they were 0.05 V off. The measured values were interpolated or scaled from other doses, and the other elements and quantities are unchecked at this one. No measured shift was compared for Ba. Measured with La alone, in other stacks: −55 mV for each 10¹⁴/cm² (Suarez-Segovia et al., IEEE Electron Device Letters), and −0.35 V from a cap of unknown dose (Sato et al., VLSI Symposium 2008).", "limits": "There is no silicon channel, gate metal or fixed charge, and the layer was put at the interface by hand. The potentials have no explicit long-range electrostatics. PET-MAD's energies favour large dipoles more than r²SCAN's do, so it probably exaggerates differences between layers. The slab's free faces can set its gap. The melt's height is fixed by an assumed volume for each oxide, which the added thickness mostly repeats.", "note": "This is one small glass. Its step scatters from glass to glass by 0.6 to 1.2 V, depending on the layer, so only the mean of many is a prediction. A state's shares are as the DFT code divides it among the atoms, and another division would give other shares.", "zero_of_the_shifts": "The blank only adds HfO₂ to HfO₂, which should shift nothing, yet its vacuum step lies 0.21 ± 0.05 V from that of the stack with no layer, for an unknown cause. So the zero of these shifts is unsure by about that much, and those from the blank were mostly more negative than the measured ones.", "threshold_shift_of_all_cells_V": {"mean": -0.642, "standard_error": 0.069, "cells": 128, "mean_from_the_stack_with_no_layer": -0.429}, "r2SCAN": {"vacuum_step_hafnia_less_silica_eV": -0.778, "slab_gap_eV": 4.43, "highest_filled_state_shares": {"O": 0.95, "Si": 0.0, "Hf": 0.05, "Ba": 0.0, "La": 0.0}, "lowest_empty_state_shares": {"O": 0.41, "Si": 0.04, "Hf": 0.17, "Ba": 0.03, "La": 0.34}, "threshold_shift_V": 0.017, "largest_force_left_eV_per_angstrom": 0.082, "dopants": {"Ba": {"effective_coordination_number": 5.17, "oxygen_bond_angstrom": 2.736, "share_of_its_oxygens_on_Si": 0.58, "share_of_its_oxygens_on_Hf": 0.42}, "La": {"effective_coordination_number": 5.58, "oxygen_bond_angstrom": 2.46, "share_of_its_oxygens_on_Si": 0.67, "share_of_its_oxygens_on_Hf": 0.58}}, "Si_O_Si_bridges": 45, "oxygens_on_one_Si": 7, "O_O_bonds": 0}, "structure_from_the_learned_potentials": {"cell_angstrom": [10.5, 10.5, 28.0], "elements": "O Si O O O Si Si Si Si O O Si O O Si O O Si O O O Si O O O O O Si Si Si O O O O O Si O Si O Si O O O Si Si O O O Si Si O O Si O Si O O O O O O Si O O Si O O O O O O Si Hf O O Hf O Hf O Hf O O Hf O Hf O O O O O Hf Hf Hf O O Hf O O O Hf O Hf O Hf O O O O Hf Hf Hf Hf O Hf O O O Hf O O O O O Hf O Hf O O O O Hf O O O O Hf O O O O O Hf O O Ba O O O La O La O Ba", "tags": "000101101000011110101101111000110100010111000001100111101000011001010111222211211122221111112221221122221111221112222112212122111112211121222211111111111", "positions_angstrom": [[9.705, 2.914, 5.392], [5.353, 4.503, 6.803], [2.316, 9.972, 5.917], [5.818, 3.723, 10.783], [0.91, 6.389, 7.733], [8.649, 4.053, 13.885], [4.862, 10.08, 11.847], [0.956, 6.766, 6.133], [2.416, 8.558, 10.972], [6.154, 0.969, 7.998], [7.594, 1.298, 5.83], [10.492, 2.656, 8.542], [0.578, 3.699, 7.447], [7.948, 8.363, 10.56], [4.596, 2.587, 10.986], [1.789, 7.393, 10.059], [1.012, 0.255, 13.202], [9.18, 1.547, 6.169], [5.278, 10.139, 10.221], [6.654, 5.392, 6.424], [0.752, 4.667, 11.802], [2.408, 10.061, 13.981], [1.204, 1.643, 8.92], [2.256, 8.553, 14.51], [7.606, 7.374, 13.015], [5.149, 1.436, 11.977], [8.793, 4.374, 12.243], [7.882, 5.614, 7.429], [3.874, 9.891, 6.453], [2.011, 6.292, 8.918], [1.118, 8.591, 12.041], [6.587, 6.13, 10.229], [5.508, 2.968, 6.286], [2.922, 5.877, 12.334], [10.183, 0.298, 5.819], [0.75, 9.684, 6.382], [4.953, 0.424, 5.751], [7.988, 6.948, 9.79], [9.308, 1.839, 7.767], [2.363, 4.744, 11.364], [2.34, 9.981, 10.156], [3.278, 3.382, 11.561], [0.666, 5.363, 5.31], [6.073, 1.426, 6.433], [3.725, 6.947, 6.616], [9.153, 5.271, 6.584], [5.13, 4.514, 8.424], [2.239, 4.913, 9.723], [9.795, 4.624, 11.001], [10.303, 4.247, 6.126], [4.221, 5.457, 6.158], [9.95, 3.443, 9.876], [1.058, 0.079, 9.365], [9.091, 9.595, 12.609], [6.289, 4.665, 9.543], [3.804, 10.355, 8.017], [10.444, 0.02, 10.588], [2.442, 7.147, 5.68], [4.506, 8.368, 6.378], [0.769, 9.697, 8.015], [0.193, 8.203, 5.916], [7.732, 8.704, 12.19], [6.36, 9.635, 12.483], [7.91, 7.113, 8.079], [4.909, 0.551, 8.967], [3.922, 8.552, 11.555], [7.689, 4.542, 8.65], [4.27, 1.941, 9.547], [3.37, 6.848, 8.212], [3.769, 10.372, 13.134], [9.293, 6.028, 10.271], [0.106, 9.897, 12.098], [0.846, 6.543, 22.251], [0.838, 2.541, 20.683], [0.846, 5.066, 20.867], [4.344, 1.289, 22.264], [9.524, 1.143, 18.937], [2.749, 10.16, 17.132], [2.596, 5.392, 22.683], [0.752, 2.372, 18.528], [2.588, 3.656, 18.934], [6.094, 8.904, 19.063], [6.093, 3.952, 21.157], [6.096, 0.141, 22.69], [0.842, 1.286, 22.263], [7.842, 10.32, 20.869], [7.752, 0.946, 16.945], [2.639, 8.926, 18.951], [0.826, 6.336, 16.736], [7.776, 6.188, 16.942], [6.115, 4.989, 17.399], [4.325, 2.308, 18.507], [7.844, 6.542, 22.254], [4.341, 7.79, 20.676], [0.844, 10.321, 20.862], [9.539, 5.048, 17.134], [2.593, 2.583, 22.638], [7.839, 2.542, 20.678], [0.823, 9.19, 17.112], [9.521, 10.275, 17.47], [6.096, 7.832, 22.631], [7.843, 1.291, 22.262], [4.345, 10.317, 20.875], [2.594, 3.95, 21.162], [9.576, 3.723, 18.933], [7.842, 8.987, 17.109], [2.345, 4.689, 15.114], [7.062, 4.163, 14.183], [6.094, 9.204, 21.159], [9.593, 9.207, 21.148], [6.128, 10.222, 17.558], [2.674, 4.94, 17.125], [7.816, 3.701, 17.032], [4.345, 6.537, 22.259], [2.588, 7.835, 22.629], [9.586, 2.586, 22.64], [7.84, 7.792, 20.669], [0.877, 7.61, 18.45], [2.571, 6.412, 18.624], [9.595, 5.397, 22.681], [4.343, 5.066, 20.868], [0.808, 3.746, 17.025], [9.594, 7.837, 22.619], [4.318, 7.516, 18.522], [4.341, 2.538, 20.678], [2.593, 9.203, 21.154], [6.093, 6.404, 18.839], [9.159, 2.505, 14.096], [2.502, 1.168, 18.435], [4.43, 8.947, 17.062], [7.865, 7.531, 18.535], [9.595, 0.142, 22.679], [6.094, 5.391, 22.682], [9.591, 8.924, 19.023], [6.113, 1.181, 18.939], [7.837, 2.36, 18.552], [2.589, 0.14, 22.682], [9.637, 6.434, 18.647], [7.844, 5.069, 20.866], [0.846, 7.791, 20.665], [6.091, 2.583, 22.633], [9.592, 3.954, 21.163], [6.098, 3.703, 19.006], [4.436, 6.157, 16.892], [5.569, 6.028, 13.053], [2.438, 0.559, 15.277], [9.689, 4.917, 14.862], [0.267, 1.267, 16.77], [0.868, 2.51, 14.914], [4.581, 0.922, 16.947], [1.286, 6.457, 14.195], [4.418, 3.665, 17.028], [6.628, 1.642, 14.377]]}, "structure_after_r2SCAN": {"cell_angstrom": [10.5, 10.5, 28.0], "elements": "O Si O O O Si Si Si Si O O Si O O Si O O Si O O O Si O O O O O Si Si Si O O O O O Si O Si O Si O O O Si Si O O O Si Si O O Si O Si O O O O O O Si O O Si O O O O O O Si Hf O O Hf O Hf O Hf O O Hf O Hf O O O O O Hf Hf Hf O O Hf O O O Hf O Hf O Hf O O O O Hf Hf Hf Hf O Hf O O O Hf O O O O O Hf O Hf O O O O Hf O O O O Hf O O O O O Hf O O Ba O O O La O La O Ba", "tags": "000101101000011110101101111000110100010111000001100111101000011001010111222211211122221111112221221122221111221112222112212122111112211121222211111111111", "positions_angstrom": [[9.705, 2.914, 5.392], [5.353, 4.503, 6.803], [2.316, 9.972, 5.917], [5.796, 3.723, 10.755], [0.91, 6.389, 7.733], [8.357, 4.064, 13.622], [4.852, 10.082, 11.756], [0.956, 6.766, 6.133], [2.407, 8.543, 10.956], [6.154, 0.969, 7.998], [7.594, 1.298, 5.83], [10.492, 2.656, 8.542], [0.578, 3.699, 7.447], [7.903, 8.383, 10.538], [4.59, 2.605, 10.949], [1.756, 7.409, 10.031], [0.904, 0.335, 12.955], [9.18, 1.547, 6.169], [5.296, 10.086, 10.164], [6.654, 5.392, 6.424], [0.685, 4.635, 11.767], [2.317, 10.283, 13.746], [1.204, 1.643, 8.92], [2.306, 8.852, 14.51], [7.58, 7.355, 12.988], [5.196, 1.431, 11.876], [8.605, 4.432, 12.023], [7.882, 5.614, 7.429], [3.874, 9.891, 6.453], [2.011, 6.292, 8.918], [1.093, 8.578, 12.031], [6.58, 6.151, 10.202], [5.508, 2.968, 6.286], [2.838, 5.941, 12.216], [10.183, 0.298, 5.819], [0.75, 9.684, 6.382], [4.953, 0.424, 5.751], [7.969, 6.97, 9.771], [9.308, 1.839, 7.767], [2.321, 4.726, 11.331], [2.316, 9.988, 10.175], [3.25, 3.377, 11.539], [0.666, 5.363, 5.31], [6.073, 1.426, 6.433], [3.725, 6.947, 6.616], [9.153, 5.271, 6.584], [5.13, 4.514, 8.424], [2.199, 4.898, 9.698], [9.735, 4.656, 10.913], [10.303, 4.247, 6.126], [4.221, 5.457, 6.158], [9.933, 3.443, 9.845], [1.054, 0.075, 9.342], [9.05, 9.554, 12.568], [6.287, 4.681, 9.549], [3.804, 10.355, 8.017], [10.356, -0.071, 10.461], [2.442, 7.147, 5.68], [4.506, 8.368, 6.378], [0.769, 9.697, 8.015], [0.193, 8.203, 5.916], [7.677, 8.682, 12.164], [6.279, 9.578, 12.474], [7.91, 7.113, 8.079], [4.909, 0.551, 8.967], [3.921, 8.511, 11.523], [7.689, 4.542, 8.65], [4.236, 1.924, 9.53], [3.37, 6.848, 8.212], [3.632, 10.487, 12.843], [9.328, 6.091, 10.204], [0.017, 9.848, 11.969], [0.76, 6.253, 21.689], [0.751, 2.25, 20.121], [0.76, 4.776, 20.305], [4.258, 0.999, 21.702], [9.44, 0.848, 18.43], [2.697, 9.838, 16.5], [2.509, 5.102, 22.122], [0.668, 2.074, 17.968], [2.559, 3.369, 18.381], [6.01, 8.6, 18.514], [6.007, 3.662, 20.595], [6.01, -0.15, 22.128], [0.756, 0.996, 21.701], [7.756, 10.029, 20.307], [7.63, 0.697, 16.431], [2.583, 8.655, 18.354], [0.646, 6.21, 16.238], [7.726, 5.937, 16.453], [6.074, 4.713, 16.821], [4.223, 2.002, 17.949], [7.758, 6.252, 21.692], [4.254, 7.499, 20.114], [0.758, 10.031, 20.3], [9.465, 4.812, 16.732], [2.506, 2.292, 22.076], [7.753, 2.252, 20.116], [0.703, 9.023, 16.622], [9.404, 10.046, 16.915], [6.01, 7.542, 22.069], [7.757, 1.0, 21.7], [4.259, 10.027, 20.313], [2.508, 3.66, 20.6], [9.476, 3.433, 18.408], [7.757, 8.72, 16.562], [2.166, 4.591, 14.632], [6.814, 4.352, 14.04], [6.007, 8.914, 20.597], [9.507, 8.916, 20.586], [6.055, 9.929, 17.028], [2.652, 4.642, 16.605], [7.749, 3.429, 16.516], [4.258, 6.246, 21.697], [2.501, 7.545, 22.067], [9.5, 2.296, 22.078], [7.753, 7.502, 20.107], [0.775, 7.412, 17.93], [2.5, 6.143, 18.014], [9.509, 5.107, 22.119], [4.257, 4.776, 20.306], [0.752, 3.575, 16.57], [9.508, 7.547, 22.057], [4.256, 7.229, 17.959], [4.254, 2.248, 20.116], [2.506, 8.913, 20.592], [5.997, 6.11, 18.275], [8.748, 2.487, 13.753], [2.388, 0.896, 17.82], [4.404, 8.632, 16.482], [7.781, 7.274, 18.004], [9.509, -0.148, 22.117], [6.008, 5.1, 22.12], [9.485, 8.655, 18.467], [6.006, 0.878, 18.414], [7.744, 2.072, 18.027], [2.503, -0.15, 22.12], [9.558, 6.174, 18.214], [7.757, 4.779, 20.304], [0.76, 7.501, 20.103], [6.005, 2.293, 22.071], [9.506, 3.664, 20.601], [6.0, 3.411, 18.43], [4.399, 5.888, 16.266], [5.3, 6.42, 13.344], [2.34, 0.842, 14.959], [9.562, 4.795, 14.515], [-0.012, 1.143, 16.202], [0.546, 2.505, 14.413], [4.531, 0.621, 16.383], [1.058, 6.422, 13.946], [4.364, 3.362, 16.428], [6.214, 1.801, 14.31]]}, "run_times": ["melt and quench of 2 cells with the learned potential PET-MAD, 64 runs (153 atoms): 1,863 to 4,908 s each on 4 vCPUs (AMD EPYC, Intel Xeon).", "r²SCAN relaxation, 128 runs (153 atoms): 119 to 816 s each on 16 vCPUs (AMD EPYC, Intel Xeon).", "HSE06 single point, 4 runs (153 atoms): 329 to 444 s each on 16 vCPUs (AMD EPYC)."]}